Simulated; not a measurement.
{"film": "amorphous In–Ga–Zn oxide (In:Ga:Zn = 1:3:2)", "defect": "one added H", "method": "Plane-wave PAW DFT in VASP 6.6.1, with the potentials In_d, Ga_d_GW, Zn, O and H, at 450 eV, in a periodic amorphous cell of about 72 metal atoms, made self-consistent at the one k-point (¼, ¼, ¼). Each run begins with a rough one in PBEsol, which in a charged cell gives a BRMIX warning, as it starts from neutral atoms. Every run is a single point at a structure that r²SCAN relaxed in our DFT code, in a cell that a learned potential had quenched. A defect's structure is a minimum from a search about one site. It needn't be the lowest there, nor its charge the stable one. The cell has one defect for about 100 O, and a uniform background cancels any charge. Its O are matched to the perfect film's by the least movement, which also names any vacant site, and a distance from the defect is from the nearest of that site and its H. r²SCAN and LAK are meta-GGAs, and HSE06 is a screened hybrid. A quadrupole coupling, as NMR sees it, is C_Q = eQV_zz/h, where V_zz is the largest principal value in size of the electric field gradient at the nucleus, with the atoms at rest and no spin. η is that tensor's asymmetry, from 0 to 1, and near 1 the sign of C_Q means little. Q is 2.85783 for ²H, −25.58 for ¹⁷O, 772 for ¹¹⁵In, 107 for ⁷¹Ga and 122 for ⁶⁷Zn, in mb (Pyykkö, Mol. Phys. 116, 1328, 2018), the last good to 8%. The cores are frozen, so their polarisation is left out. The atoms described are any H, any hydroxyl's O, the nearest metal to any H on metal and, where electrons are trapped, the nearby metal or pair of metals whose spheres gain most s electrons in r²SCAN. Beside an H, those must also match the metals that hold the electrons in our DFT code. If that leaves no O or no metal, the most changed one is added, which is that within 4 Å whose 1s level the defect moves most, up or down. In, Ga and Zn count as bonded to O within 2.65, 2.35 and 2.5 Å, and to H within 2.45, 2.2 and 2.25, and H to O within 1.3.", "film's_making": "The film is modelled by 8 cubic, periodic and stoichiometric cells of 168 atoms, with no surface and no hydrogen of their own. A learned potential cooled each from a melt, at 10 K/ps from 1,900 to 700 K, at no pressure. r²SCAN relaxed the cells to zero pressure, though a cube keeps a shear stress of about 1 GPa, and aged them: it put a vacancy (neutral, and +2) or a proton at each O, or a hydride beside each metal atom, relaxed, undid that and relaxed again, and kept any form that was over 0.04 eV lower with no O–O or metal–metal bond. A wider search can still find lower ones. A sputtered or ALD film isn't made so, and its structure may differ.", "known_errors": "Against PySCF's r²SCAN with all electrons in 11 small molecules, the gradients at In, Ga and Zn were on average 10 to 12% too small with the usual potentials, and 2 to 4% with semicore ones, which free the next s and p shells. With either they were about 4% too small at O, and 3% too large at H. In four cells of amorphous InGaZnO₄, semicore potentials raised In's by 10%, Ga's by 9% and Zn's by 4%. No value here is corrected for that. In five defects' cells with the usual potentials, a cutoff of 600 eV or four k-points moved an element's in r²SCAN by under 1% on average. No larger cell was tried, and no second code has repeated a film.", "lab_check": "Against seven measured couplings of Zn, Ga and O in crystalline oxides and hydroxides, r²SCAN's median miss was 20%, which misses our bar of 15%, LAK's 20% and HSE06's 18%. r²SCAN's were 20 to 26% too small at three Ga, 43% at the one Zn, and up to 17% too large at three O. With semicore potentials, which we tried afterwards, its median miss was 18%. We found none at In or H, or in a film.", "series": "Quadrupole couplings: added H atoms in amorphous In–Ga–Zn oxide (In:Ga:Zn = 1:3:2)", "cell": {"name": "cell 6, site 100", "atoms_with_no_defect": "In12 Ga36 Zn24 O96", "side_Å": 12.77, "film's_density_g/cm³": 5.48}, "charge": "−1", "hydrogen_is": "H on metal", "atoms_within_4_Å_of_the_defect_or_described_below,_by_their_numbers_in_this_cell,_xyz_in_Å": "H 168: 0.00 0.00 0.00; Ga 38: 0.83 -0.17 1.61; In 7: -2.05 0.35 0.29; O 165: -1.08 -0.23 2.08; Ga 15: -0.25 -2.42 -0.56; O 97: 2.40 -0.65 0.58; O 135: 1.53 1.06 -1.75; Zn 65: 1.13 2.31 -0.24; Ga 22: 2.24 -0.56 -1.22; O 78: 1.09 1.72 1.63; O 107: -1.95 -1.76 -0.15; O 147: 0.94 -1.79 -1.79; O 134: 0.24 -2.60 1.21; O 103: -2.60 0.64 -1.67; O 100: -0.59 3.14 -0.59; Zn 53: -1.65 -2.31 1.87; O 160: 1.24 -0.90 3.29; O 146: -2.75 2.11 1.35; Zn 62: -2.28 -0.68 -3.12", "about_this_form": ["This form came from a search for H on metal, which usually isn't the lowest at this charge: in r²SCAN a hydroxyl beside a metal–metal bond is often lower."], "nuclei": [{"nucleus": "²H of atom 168", "is": "an H on metal", "neighbours_(and_how_many_O_each_metal_has)": "Ga at 1.82 Å (4 O), In at 2.10 Å (5 O); nearest O at 2.35 and 2.55 Å", "C_Q_MHz": {"r²SCAN": 0.023, "LAK": 0.024, "HSE06": 0.025}, "η": {"r²SCAN": 0.8, "LAK": 0.8, "HSE06": 0.72}}, {"nucleus": "¹⁷O of atom 165", "is": "the most changed O within 4 Å", "neighbours_(and_how_many_O_each_metal_has)": "Zn at 1.84 Å (4 O), Ga at 1.96 Å (4 O), In at 2.11 Å (5 O), Zn at 2.16 Å (5 O)", "from_the_defect_Å": 2.35, "in_the_perfect_film": "Ga at 1.90 Å (4 O), Zn at 1.93 Å (4 O), In at 2.12 Å (5 O), Zn at 2.33 Å (5 O)", "moved_from_there_Å": 0.28, "in_the_perfect_film_in_r²SCAN": {"C_Q_MHz": 4.58, "η": 0.51}, "C_Q_MHz": {"r²SCAN": 2.57, "LAK": 2.43, "HSE06": 2.63}, "η": {"r²SCAN": 0.52, "LAK": 0.57, "HSE06": 0.48}}, {"nucleus": "⁷¹Ga of atom 38", "is": "the nearest metal to an H on metal", "neighbours": "O at 1.87, 1.91, 1.94 and 1.96 Å; H at 1.82 Å; nearest metal Zn at 3.11 Å", "from_the_defect_Å": 1.82, "in_the_perfect_film": "O at 1.81, 1.86, 1.87 and 1.90 Å; nearest metal Ga at 3.09 Å", "moved_from_there_Å": 0.26, "in_the_perfect_film_in_r²SCAN": {"C_Q_MHz": 22.7, "η": 0.43}, "C_Q_MHz": {"r²SCAN": 16.4, "LAK": 16.7, "HSE06": 16.9}, "η": {"r²SCAN": 0.45, "LAK": 0.45, "HSE06": 0.44}}], "other_atoms_within_4_Å": {"columns": "the atom (and its neighbours), its distance from the defect in Å, C_Q in MHz in the perfect film in r²SCAN, the same here in r²SCAN, LAK and HSE06, and η here in r²SCAN", "rows": ["In 7 (5 O and 1 H, was 5 O) 2.10 284 282 279 295 0.60", "Ga 15 (4 O) 2.50 15.2 -14.3 -14.4 -14.9 0.95", "O 97 (Ga2Zn) 2.55 6.20 5.58 5.23 5.75 0.36", "O 135 (Ga2Zn) 2.55 5.54 5.83 5.41 6.00 0.47", "Zn 65 (4 O) 2.59 13.2 14.6 14.9 14.8 0.19", "Ga 22 (4 O) 2.61 11.3 12.4 12.5 13.1 0.97", "O 78 (Ga2Zn) 2.61 6.03 5.86 5.47 6.07 0.68", "O 107 (InGaZn2) 2.63 1.85 1.83 1.76 1.93 0.85", "O 147 (Ga3) 2.70 5.90 5.99 5.56 6.21 0.32", "O 134 (Ga2Zn) 2.88 -4.50 -4.43 -4.24 -4.59 0.72", "O 103 (In2Zn) 3.16 5.71 5.58 5.05 5.87 0.44", "O 100 (InZn2) 3.25 4.73 4.67 4.31 4.89 0.12", "Zn 53 (5 O) 3.40 21.1 24.1 24.6 24.1 0.28", "O 160 (InGa2) 3.63 4.83 4.91 4.54 5.16 0.07", "O 146 (InGaZn) 3.72 3.95 4.02 3.77 4.17 0.74", "Zn 62 (4 O) 3.92 27.8 28.0 28.5 28.1 0.19"]}, "run_times": ["r²SCAN ground state, with core levels and field gradients, in VASP, 2 runs (168 to 169 atoms): 716 to 1,169 s each on 16 vCPUs (AMD EPYC).", "LAK ground state, with core levels and field gradients, in VASP (169 atoms): 922 s on 16 vCPUs (AMD EPYC).", "HSE06 ground state, with core levels and field gradients, in VASP (169 atoms): 2,969 s on 16 vCPUs (AMD EPYC)."]}